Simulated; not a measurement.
{"formula": "HgCdS2", "space_group": "Pna2_1", "property": "Raman spectrum", "method": {"name": "harmonic modes at Γ, from force constants by displacements in r²SCAN+rVV10, and Born charges and Raman tensors by perturbation theory in r²SCAN, with Placzek's formula for a powder's areas at 532 nm and 300 K, off resonance", "program": "The DFT code, with our own scripts for the modes, their symmetries and their areas", "known_error": "In our tests on 40 insulators, half of 110 measured Raman lines were met within 1.4%, and nine in ten within 7%."}, "notes": ["Strongest means of largest area. Widths aren't calculated, and a narrow line may stand taller.", "Only a few kinds of bond are examined in naming a mode's motion, so it may also stretch others.", "Polar modes are given at their transverse frequencies, with only the Raman area that is scattered within about 15 cm⁻¹ of those. Their longitudinal and oblique waves scatter at other frequencies, and are left out of the lines, the total and the shares.", "Stability away from Γ wasn't calculated.", "The values leave out spin–orbit coupling.", "The remaining notes are on the crystal's structure and ground state.", "Without spin–orbit coupling, a narrow gap in r²SCAN+rVV10 of a compound of Sb, Te, Hg or Tl can be too wide as well as too narrow."], "caution": "Some of these results are doubtful; see the notes after them.", "structure": {"cell": {"a": 7.2, "b": 8.304, "c": 6.777}, "sites": [["Hg", "4a", 0.0834, 0.1245, 0], ["Cd", "4a", 0.0838, 0.6245, 0.0002], ["S", "4a", 0.0821, 0.6237, 0.6261], ["S", "4a", 0.0844, 0.1269, 0.6224]], "relaxed_in": "r²SCAN+rVV10", "starting_structure": "a calculated one from the Alexandria database"}, "values": {"lines_allowed_by_symmetry": 45, "strongest_line_cm-1": null, "strongest_line_percent_of_area": null, "strongest_line_efficiency_1e-9_per_cm_per_sr": null, "total_efficiency_1e-9_per_cm_per_sr": null, "lines": [{"frequency_cm-1": 24, "symmetry": "A1", "area_percent_of_strongest": null, "kinetic_energy_and_motion": "Hg 85%"}, {"frequency_cm-1": 24, "symmetry": "B1", "area_percent_of_strongest": null, "kinetic_energy_and_motion": "Hg 72%, Cd 18%"}, {"frequency_cm-1": 25, "symmetry": "A2", "area_percent_of_strongest": null, "kinetic_energy_and_motion": "Hg 77%"}, {"frequency_cm-1": 28, "symmetry": "A1", "area_percent_of_strongest": null, "kinetic_energy_and_motion": "Hg 77%, Cd 16%"}, {"frequency_cm-1": 33, "symmetry": "A2", "area_percent_of_strongest": null, "kinetic_energy_and_motion": "Hg 86%"}, {"frequency_cm-1": 36, "symmetry": "B2", "area_percent_of_strongest": null, "kinetic_energy_and_motion": "Hg 86%"}, {"frequency_cm-1": 41, "symmetry": "B1", "area_percent_of_strongest": null, "kinetic_energy_and_motion": "Hg 65%, Cd 27%"}, {"frequency_cm-1": 42, "symmetry": "B2", "area_percent_of_strongest": null, "kinetic_energy_and_motion": "Hg 69%, Cd 24%"}, {"frequency_cm-1": 44, "symmetry": "A2", "area_percent_of_strongest": null, "kinetic_energy_and_motion": "Hg 63%, Cd 30%"}, {"frequency_cm-1": 46, "symmetry": "B1", "area_percent_of_strongest": null, "kinetic_energy_and_motion": "Cd 59%, Hg 31%"}, {"frequency_cm-1": 46, "symmetry": "A1", "area_percent_of_strongest": null, "kinetic_energy_and_motion": "Cd 71%, Hg 17%"}, {"frequency_cm-1": 54, "symmetry": "A1", "area_percent_of_strongest": null, "kinetic_energy_and_motion": "Cd 70%, Hg 18%"}, {"frequency_cm-1": 55, "symmetry": "A2", "area_percent_of_strongest": null, "kinetic_energy_and_motion": "Cd 85%"}, {"frequency_cm-1": 59, "symmetry": "B2", "area_percent_of_strongest": null, "kinetic_energy_and_motion": "Cd 71%, Hg 19%"}, {"frequency_cm-1": 98, "symmetry": "A2", "area_percent_of_strongest": null, "kinetic_energy_and_motion": "Cd 51%, Hg 43%"}, {"frequency_cm-1": 100, "symmetry": "B1", "area_percent_of_strongest": null, "kinetic_energy_and_motion": "Cd 52%, Hg 41%"}, {"frequency_cm-1": 114, "symmetry": "A2", "area_percent_of_strongest": null, "kinetic_energy_and_motion": "Cd 77%, Hg 16%"}, {"frequency_cm-1": 114, "symmetry": "B2", "area_percent_of_strongest": null, "kinetic_energy_and_motion": "Cd 62%, Hg 34%"}, {"frequency_cm-1": 114, "symmetry": "A1", "area_percent_of_strongest": null, "kinetic_energy_and_motion": "Cd 62%, Hg 34%"}, {"frequency_cm-1": 116, "symmetry": "B1", "area_percent_of_strongest": null, "kinetic_energy_and_motion": "Cd 72%, Hg 23%"}, {"frequency_cm-1": 121, "symmetry": "B2", "area_percent_of_strongest": null, "kinetic_energy_and_motion": "Cd 69%, Hg 29%"}, {"frequency_cm-1": 202, "symmetry": "A1", "area_percent_of_strongest": null, "kinetic_energy_and_motion": "S 80%, Cd 15%; stretches Hg–S and Cd–S"}, {"frequency_cm-1": 208, "symmetry": "B1", "area_percent_of_strongest": null, "kinetic_energy_and_motion": "S 82%; stretches Hg–S"}, {"frequency_cm-1": 208, "symmetry": "B2", "area_percent_of_strongest": null, "kinetic_energy_and_motion": "S 80%, Cd 15%; stretches Hg–S and Cd–S"}, {"frequency_cm-1": 226, "symmetry": "A1", "area_percent_of_strongest": null, "kinetic_energy_and_motion": "S 91%; stretches Hg–S"}, {"frequency_cm-1": 229, "symmetry": "A2", "area_percent_of_strongest": null, "kinetic_energy_and_motion": "S 91%; stretches Hg–S"}, {"frequency_cm-1": 235, "symmetry": "B1", "area_percent_of_strongest": null, "kinetic_energy_and_motion": "S 90%; stretches Hg–S"}, {"frequency_cm-1": 237, "symmetry": "A2", "area_percent_of_strongest": null, "kinetic_energy_and_motion": "S 91%; stretches Hg–S"}, {"frequency_cm-1": 249, "symmetry": "B1", "area_percent_of_strongest": null, "kinetic_energy_and_motion": "S 88%; stretches Cd–S and Hg–S"}, {"frequency_cm-1": 257, "symmetry": "B2", "area_percent_of_strongest": null, "kinetic_energy_and_motion": "S 90%; stretches Cd–S and Hg–S"}, {"frequency_cm-1": 258, "symmetry": "A2", "area_percent_of_strongest": null, "kinetic_energy_and_motion": "S 89%; stretches Cd–S"}, {"frequency_cm-1": 259, "symmetry": "A1", "area_percent_of_strongest": null, "kinetic_energy_and_motion": "S 90%; stretches Hg–S and Cd–S"}, {"frequency_cm-1": 268, "symmetry": "A1", "area_percent_of_strongest": null, "kinetic_energy_and_motion": "S 93%; stretches Cd–S"}, {"frequency_cm-1": 268, "symmetry": "B2", "area_percent_of_strongest": null, "kinetic_energy_and_motion": "S 99%; stretches Hg–S"}, {"frequency_cm-1": 270, "symmetry": "A2", "area_percent_of_strongest": null, "kinetic_energy_and_motion": "S 93%; stretches Hg–S and Cd–S"}, {"frequency_cm-1": 273, "symmetry": "B1", "area_percent_of_strongest": null, "kinetic_energy_and_motion": "S 92%; stretches Cd–S"}, {"frequency_cm-1": 275, "symmetry": "A1", "area_percent_of_strongest": null, "kinetic_energy_and_motion": "S 94%; stretches Cd–S"}, {"frequency_cm-1": 278, "symmetry": "B2", "area_percent_of_strongest": null, "kinetic_energy_and_motion": "S 97%; stretches Cd–S"}, {"frequency_cm-1": 282, "symmetry": "B2", "area_percent_of_strongest": null, "kinetic_energy_and_motion": "S 94%; stretches Hg–S and Cd–S"}, {"frequency_cm-1": 286, "symmetry": "A1", "area_percent_of_strongest": null, "kinetic_energy_and_motion": "S 91%; stretches Cd–S"}, {"frequency_cm-1": 286, "symmetry": "A2", "area_percent_of_strongest": null, "kinetic_energy_and_motion": "S 95%; stretches Cd–S"}, {"frequency_cm-1": 293, "symmetry": "A2", "area_percent_of_strongest": null, "kinetic_energy_and_motion": "S 93%; stretches Cd–S and Hg–S"}, {"frequency_cm-1": 293, "symmetry": "B1", "area_percent_of_strongest": null, "kinetic_energy_and_motion": "S 92%; stretches Cd–S and Hg–S"}, {"frequency_cm-1": 297, "symmetry": "B1", "area_percent_of_strongest": null, "kinetic_energy_and_motion": "S 98%; stretches Cd–S and Hg–S"}, {"frequency_cm-1": 297, "symmetry": "B2", "area_percent_of_strongest": null, "kinetic_energy_and_motion": "S 94%; stretches Cd–S"}], "optical_modes_by_where_symmetry_allows_them": {"Raman": "12A2", "Raman and infrared": "11A1 + 11B1 + 11B2"}, "mean_electronic_permittivity": 6.98}, "ground_state": {"method": "r²SCAN+rVV10", "program": "dft", "energy_above_hull_meV_per_atom": 25, "magnetic_order": "none"}, "notes_on_the_results": {"notes": ["In r²SCAN+rVV10 the least direct gap is only 0.70 eV, just under our limit of 0.7 eV, below which a response of third order depends strongly on the gap, and may not be converged. So the lines' areas are unsettled, and nothing that rests on them counts as a value.", "Its lines under 50 cm⁻¹ aren't counted among the strongest, in the shares or in the efficiencies. They lie close to the laser's own line, and their areas go nearly as the inverse square of an unsure frequency. As calculated, and in percent of the strongest line above 50 cm⁻¹, those areas are 173 at 24, 6 at 24, 127 at 25, 34 at 28, under 1 at 33, 11 at 36, 5 at 41, 3 at 42, under 1 at 44, 37 at 46 and 64 at 46 cm⁻¹.", "By the unsettled areas, the line of largest area above 50 cm⁻¹, at 202 cm⁻¹ and of symmetry A1, has an efficiency of 452 × 10⁻⁹ per cm and steradian, and 28% of the area of all the transverse lines above 50 cm⁻¹. Together, they have 1632 × 10⁻⁹ per cm and steradian.", "In the vibration at 202 cm⁻¹, with the largest move of an atom taken as 0.1 Å, the first-order changes of length include −0.04 to +0.10 Å for Cd–S (2.53 to 2.54 Å long) and −0.05 to +0.11 Å for Hg–S (2.55 to 2.56 Å long).", "For the three strongest lines above 50 cm⁻¹ by the unsettled areas, the sites with at least 15% of the kinetic energy are: S2 (54%), S1 (26%) and Cd (15%) in the A1 line at 202 cm⁻¹; Cd (70%) and Hg (18%) in the A1 line at 54 cm⁻¹; S1 (57%) and S2 (25%) in the B1 line at 208 cm⁻¹. An element's sites are numbered in the structure's order.", "With a least direct gap of only 0.70 eV in r²SCAN+rVV10, the Raman strengths are rough, and in our test a gap of 1.2 eV gave ZnO the wrong strongest line. They grow fast as a gap narrows, so any error in the gap shows in them, and a laser of 2.33 eV that is near the real gap, or above it, gives other strengths, by resonance."]}, "run_times": {"this_property": ["r²SCAN+rVV10 finite-difference Γ-point phonons with their ground state (16 atoms, 96 k-points): 4.2 min on 16 vCPUs (AMD EPYC).", "r²SCAN DFPT permittivity and Born charges with their ground state (16 atoms, 96 k-points, further k-points of its own for the field's response): 2.8 min on 16 vCPUs (AMD EPYC).", "r²SCAN DFPT Raman tensors and χ⁽²⁾ with their ground state (16 atoms, 48 k-points, 180-point k-mesh for the density and further k-points of its own for the field's response): 17 min on 16 vCPUs (Intel Xeon).", "Together these used 6.4 vCPU-hours."]}}